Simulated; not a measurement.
{"formula": "Zr5Fe4Ag", "space_group": "P4/mmm", "property": "altermagnetism and spin splitting", "method": {"name": "r²SCAN", "program": "dft", "known_error": "Its classing of a given order agreed with a second analysis for all 137 antiferromagnets in our tests, so it is as sure as the calculated order and structure."}, "notes": ["The remaining notes are on the crystal's structure and ground state.", "r²SCAN puts the magnetic metals Cr, Fe and Co too low in energy beside many of their compounds, so one that has been made can seem unstable, most of all where that element is among its competing phases.", "r²SCAN can give a metal moments that are too large, or that the real one lacks, and can choose the wrong order."], "caution": "The crystal's structure or ground state is in some doubt; see the notes after the results.", "values": {"is_altermagnet": false, "largest_spin_moment_within_a_sphere_μB": 1.71}, "structure": {"cell": {"a": 3.205, "c": 16.629}, "sites": [["Zr", "1a", 0, 0, 0], ["Zr", "2g", 0, 0, 0.189], ["Zr", "2g", 0, 0, 0.3785], ["Fe", "2h", 0.5, 0.5, 0.0949], ["Fe", "2h", 0.5, 0.5, 0.2873], ["Ag", "1d", 0.5, 0.5, 0.5]], "relaxed_in": "r²SCAN", "starting_structure": "a guess, made by putting other elements into a known structure and scaling its cell"}, "ground_state": {"method": "r²SCAN", "program": "dft", "energy_above_hull_meV_per_atom": 111, "magnetic_order": "antiferromagnetic", "kind_of_order_is_decided_in_this_method": false}, "notes_on_the_results": {"notes": ["In the calculated order, spins are opposed in all of the Fe1–Fe1 pairs at 3.16 Å and in all of the Fe1–Fe2 pairs at 3.20 Å. An element's sites are numbered as they come in the structure. The real crystal's pattern can be another.", "It isn't an altermagnet, since an inversion takes one spin's atoms to the other's, which makes the two spins' bands the same at every k-point. None of the orders that were searched is one.", "The remaining notes are on the crystal's structure and ground state.", "The magnetic order is undecided, since the lowest states are too close to rank with confidence."]}}